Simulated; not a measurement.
{"subject": "Segregation of B to the coincidence interface of Rh(111) with N-terminated WC-type TaN(0001)", "series": ["Guests at the coincidence interface of Rh(111) with N-terminated WC-type TaN(0001), in which the guest changes", "B at the interfaces of Rh (fcc), in which the other material or the faces that meet changes"], "method": "Plane-wave PAW r²SCAN, at a cutoff of 510 eV, with no spin–orbit coupling, zero-point energy or entropy. The periodic cell has 187 sites and one guest for every 1.00 nm² of the interface, 10.7 Å from its images. Its size is fixed, and its second interface, whose atoms are held, is 12.8 Å away across the Rh. The learned potential PET-MAD proposed forms at the interface from 72 starts. r²SCAN relaxed 7 of those forms, mostly the likeliest to be lowest. The perfect crystal, in a cell of 108 sites, was searched likewise. The starts had the guest both on sites and in holes, and an atom that it replaces goes to the perfect crystal. A guest beside a vacancy wasn't tried, and a large one may lie lower there. Nor was it tried on the sites of the TaN or inside that, where it may lie lower. Relaxations ran to 0.015 eV/Å, looser than the program's default, on 4 k-points with a Gaussian smearing of 0.25 eV. Each energy is a single point on 25 k-points, at a smearing of 0.15 eV, with a search for lower electronic states, extrapolated to no smearing. In those the program solves a few k-points and interpolates to the rest, which isn't its default, and the search's trials take a coarser mesh. The other cells' meshes are about as dense. The other methods are such single points on r²SCAN's lowest structures, scaled to their own volume of Rh: PBEsol (480 eV, lengths × 0.9943) and RPBE (480 eV, lengths × 1.0142). Neighbours are an element's atoms up to 1.25 times as far as its nearest. A segregation energy is a form's energy less that of the guest's lowest form in the perfect crystal, so a negative one means that the interface binds it. Whether the guest would dissolve or precipitate isn't tested.", "known_errors": "In our tests on 6 cases at interfaces, twice the area moved the lowest segregation energy by 0.04 eV on average (8% of the mean size, and at most 0.11 eV), and the change in the work of separation by 0.07 eV on average (8% of the mean size, and at most 0.18 eV). Harder searches on other potentials found a form over 0.05 eV lower, in the bulk or at the interface, in none of 20 random cases, and on the faces in 4 of 20. None of those tests had a compound wire or SiO2. ", "lab_check": "Too few measurements could be compared to pass or fail our segregation energies at interfaces. Against the only one, a loosely measured enthalpy at Al's interface with Al₂O₃, r²SCAN bound the guest too weakly, by 57% of the measured size.", "clean_interface": {"method": "r²SCAN", "surface_cells_of_wire_and_partner": [16, 13], "angle_between_their_shortest_lattice_vectors_deg": 13.9, "wire_strain_percent": 0, "partner_principal_strains_percent": [1.5, 1.5], "wire_thickness_A": 12.8, "partner_thickness_A": 10.0, "wire_atoms_in_a_full_layer": 16, "wire_atoms_added_at_the_interface": 0, "wires_outer_layers": [{"atoms": 16, "spacing_from_the_partners_first_layer_A": 1.81}], "pairs_across_the_interface": {"Rh-N": {"shortest_A": 1.97, "within_2.56_A": {"pairs_per_nm2": 19.0, "mean_A": 2.11}}, "Rh-Ta": {"shortest_A": 2.96, "within_3.74_A": {"pairs_per_nm2": 33.0, "mean_A": 3.38}}}, "work_of_separation_J_m2": 2.57, "work_of_parting_one_layer_within_the_wire_J_m2": 4.37, "found_by": "learned potentials' searches over translations and the number of the wire's atoms, with the lowest forms relaxed in r²SCAN. The orientation and termination were chosen, and the interface was kept sharp."}, "in_the_perfect_crystal": [{"form": "interstitial", "r²SCAN": {"nearest_site_of_the_clean_cell_A": 1.9, "guest_to_neighbours_A": {"Rh": [2.03, 2.03, 2.03, 2.03, 2.03, 2.03]}, "guest_Voronoi_volume_A3": 8.3, "largest_move_of_the_host_A": 0.13, "guest_Bader_charge_e": 0.31}}, {"form": "in place of Rh", "r²SCAN": {"site_without_the_guest": {"neighbours": "12 Rh at a mean 2.69 Å", "Voronoi_volume_A3": 13.7}, "guest_off_that_site_A": 1.3, "guest_to_neighbours_A": {"Rh": [2.03, 2.03, 2.03, 2.03, 2.5]}, "guest_Voronoi_volume_A3": 12.1, "largest_move_of_the_host_A": 0.06, "guest_Bader_charge_e": 0.33, "above_the_lowest_eV": 1.23}}], "at_the_interface": [{"form": "interstitial, 2.0 Å from the plane", "such_places_per_nm2": 1.0, "r²SCAN": {"nearest_site_of_the_clean_cell_A": 1.86, "guest_to_neighbours_A": {"Rh": [2.03, 2.03, 2.03, 2.04, 2.04, 2.04]}, "guest_Voronoi_volume_A3": 8.4, "largest_move_of_the_host_A": 0.2, "guest_Bader_charge_e": 0.34, "segregation_energy_eV": -0.24}}, {"form": "off its site, 1.9 Å from the plane, with one Rh site left empty 1.5 Å away", "such_places_per_nm2": 3.0, "r²SCAN": {"site_without_the_guest": {"neighbours": "1 N at a mean 2.15 Å and 9 Rh at a mean 2.67 Å", "Voronoi_volume_A3": 13.0}, "guest_off_that_site_A": 1.54, "guest_to_neighbours_A": {"Rh": [2.0, 2.0, 2.01, 2.02, 2.15]}, "guest_Voronoi_volume_A3": 11.3, "largest_move_of_the_host_A": 0.21, "guest_Bader_charge_e": 0.37, "segregation_energy_eV": -0.24}}, {"form": "interstitial, 2.0 Å from the plane", "such_places_per_nm2": 3.0, "r²SCAN": {"nearest_site_of_the_clean_cell_A": 1.79, "guest_to_neighbours_A": {"Rh": [2.0, 2.03, 2.03, 2.04, 2.05, 2.06]}, "guest_Voronoi_volume_A3": 8.4, "largest_move_of_the_host_A": 0.25, "guest_Bader_charge_e": 0.33, "segregation_energy_eV": -0.19}}, {"form": "interstitial, 2.0 Å from the plane", "such_places_per_nm2": 3.0, "r²SCAN": {"nearest_site_of_the_clean_cell_A": 1.88, "guest_to_neighbours_A": {"Rh": [2.02, 2.02, 2.03, 2.04, 2.05, 2.07]}, "guest_Voronoi_volume_A3": 8.5, "largest_move_of_the_host_A": 0.15, "guest_Bader_charge_e": 0.29, "segregation_energy_eV": -0.1}}, {"form": "interstitial, 2.0 Å from the plane", "such_places_per_nm2": 3.0, "r²SCAN": {"nearest_site_of_the_clean_cell_A": 1.86, "guest_to_neighbours_A": {"Rh": [2.01, 2.02, 2.02, 2.02, 2.05, 2.08]}, "guest_Voronoi_volume_A3": 8.4, "largest_move_of_the_host_A": 0.16, "guest_Bader_charge_e": 0.31, "segregation_energy_eV": -0.1}}, {"form": "interstitial, 2.0 Å from the plane", "such_places_per_nm2": 3.0, "r²SCAN": {"nearest_site_of_the_clean_cell_A": 1.81, "guest_to_neighbours_A": {"Rh": [2.01, 2.01, 2.02, 2.03, 2.04, 2.06]}, "guest_Voronoi_volume_A3": 8.4, "largest_move_of_the_host_A": 0.2, "guest_Bader_charge_e": 0.32, "segregation_energy_eV": -0.08}}], "lowest_form": {"segregation_energy_eV": {"r²SCAN": -0.24, "PBEsol": -0.28}, "agreement": "The methods agree on the sign. In r²SCAN and PBEsol the interface binds the guest. They span 0.04 eV, or 14% of the largest."}, "cohesion": {"method": "The cell is parted between its two materials by 13 Å of vacuum, with a dipole correction, and relaxed. The change in the work of separation is the guest's energy on the faces less that in its lowest form at the interface (Rice and Wang's measure), so a positive one strengthens it and a negative one embrittles it. This is ideal brittle parting, with no plasticity, and it matters only as far as the guest gathers there. r²SCAN relaxed 5 of the potential's forms on the faces. The two materials stay joined at the cell's second interface.", "lab_check": "This sort missed its lab check, of the sign of a guest's effect on adhesion. With the guest in the lowest form that counted on either face, r²SCAN (in some cases r²SCAN+rVV10) had the right sign in 12 of 13 cases where it lowers a measured adhesion, and in 6 of 11 where it raises one (3 of 11 before we found values on oxides' faces unsound, and stopped counting them). With the guest kept on the wire's face those were 9 of 13 and 9 of 11. Most of the measurements are loose, and a bare face can be far more reactive than a real one.", "doubts": ["Some of these results are doubtful; see the notes after them."], "with_the_guest_on_the_face_of_the_wire": {"form": "added, 0.9 Å beneath the outermost plane of the face of Rh", "r²SCAN": {"guest_to_neighbours_A": {"Rh": [2.01, 2.01, 2.01, 2.07, 2.07, 2.08]}, "guest_Voronoi_volume_A3": 8.5, "largest_move_of_the_host_A": 0.25, "guest_Bader_charge_e": 0.33, "change_in_work_function_eV": -0.01, "segregation_energy_eV": -0.33}, "change_in_work_of_separation_eV_per_guest": {"r²SCAN": -0.08, "PBEsol": -0.04}, "at_this_coverage": {"r²SCAN": {"J_m2": -0.01, "percent_of_the_clean_work": -0.5}}, "agreement": "In r²SCAN it lowers the work of this parting, which isn't the easiest. In PBEsol the value is within 0.05 eV of zero. They span 0.04 eV, or 50% of the largest."}, "with_the_guest_on_the_face_of_the_other_material": {"form": "added, 0.5 Å beyond the outermost plane of the face of TaN", "r²SCAN": {"guest_to_neighbours_A": {"N": [1.48, 1.48, 1.49]}, "largest_move_of_the_host_A": 0.32, "guest_Bader_charge_e": 2.18, "change_in_work_function_eV": -0.11, "segregation_energy_eV": -1.22}, "change_in_work_of_separation_eV_per_guest": {"r²SCAN": -0.97, "PBEsol": -1.08}, "at_this_coverage": {"r²SCAN": {"J_m2": -0.16, "percent_of_the_clean_work": -6.0}}, "agreement": "The methods agree on the sign. In r²SCAN and PBEsol it lowers the work of separation of the interface. They span 0.11 eV, or 10% of the largest."}, "notes_on_the_results": {"doubts": ["In r²SCAN, on the faces, the cell without the guest is magnetic, which may be an artefact.", "So its faces are metastable, and the value of a guest that disturbs them is unsure by up to about 0.6 eV."]}}, "structure": {"about": "The lowest form at the interface, relaxed in r²SCAN, in Å, from the guest outwards. The interface is normal to z.", "cell": [[10.749, 0.0, 0.0], [-5.375, 9.309, 0.0], [-5.375, 3.103, 22.718]], "atoms": "B 0.00 0.00 0.00; Rh 1.49 0.69 1.20; Rh -1.45 -0.81 -1.18; Rh 0.02 1.66 -1.18; Rh -0.14 -1.64 1.20; Rh 1.43 -0.85 -1.18; Rh -1.34 0.94 1.20; Rh -2.69 1.60 -1.14; Rh -0.03 -3.13 -1.14; Rh 2.73 1.53 -1.14; Rh 0.10 3.13 1.16; Rh 0.00 0.00 -3.34; Rh -2.76 -1.48 1.16; Rh 2.66 -1.66 1.17; N -0.45 1.70 2.89; N -1.24 -1.25 2.89; N 1.71 -0.46 2.89; Ta 0.00 0.00 4.05; Rh -3.99 0.86 1.05; Rh 2.74 3.03 1.05; Rh 1.25 -3.89 1.05; Rh -2.72 -3.10 -1.11; Rh -1.32 3.90 -1.11; Rh 4.04 -0.80 -1.11; Rh -4.06 -0.76 -1.11; Rh 1.37 3.89 -1.11; Rh 2.68 -3.13 -1.11; Rh -1.35 2.32 -3.33; Rh -1.34 -2.33 -3.33; Rh 2.69 0.01 -3.33; Rh -2.70 0.00 -3.33; Rh 1.35 -2.34 -3.33; Rh 1.35 2.34 -3.33; Rh -1.43 -3.93 1.02; Rh 4.12 0.72 1.02; Rh -2.69 3.21 1.02; N -3.35 0.94 2.93; N 0.86 -3.37 2.93; N 2.50 2.43 2.93; Ta -2.89 -0.73 4.07; Ta -2.06 2.12 4.09; Ta -0.80 -2.85 4.09; Ta 0.82 2.88 4.07; Ta 2.88 0.73 4.09; Ta 2.09 -2.14 4.07; N -4.12 -1.90 2.82; N 0.42 4.52 2.82; N 3.71 -2.62 2.82; N -2.51 3.76 2.93; N -1.99 -4.05 2.93; N 4.51 0.30 2.92; Rh 4.03 -3.86 1.10; Rh -5.37 1.55 -1.16; Rh 4.03 -2.33 -3.30; Rh 5.39 -1.55 1.10; Rh -4.04 3.88 -1.16; Rh -1.35 0.78 -5.51; Rh 0.01 -1.56 -5.51; Rh 1.35 0.78 -5.51; Rh -4.03 2.32 -3.34; Rh 0.01 -4.66 -3.34; Rh 4.03 2.33 -3.34; N -1.23 -1.19 5.55; N -0.41 1.66 5.55; N 1.65 -0.47 5.55; Rh -5.37 3.10 0.99; Rh 5.38 -3.10 -1.13; Rh 5.37 -0.01 -3.32; Rh 2.70 -4.66 -3.32; Rh -2.69 -1.56 -5.52; Rh 0.00 3.11 -5.52; Rh 2.70 -1.56 -5.52; N -3.31 0.93 5.56; N 0.85 -3.33 5.56; N 2.47 2.40 5.56; Ta -3.71 -3.57 4.03; Ta -1.23 5.01 4.03; Ta 4.96 -1.43 4.03; Ta -4.97 1.42 4.07; N -5.37 3.10 2.96; Rh -4.03 0.77 -5.52; Rh 2.69 3.11 -5.52; Rh 1.35 -3.88 -5.52; Rh -2.69 3.11 -5.52; Rh -1.35 -3.89 -5.52; Rh 4.04 0.77 -5.52; Ta 0.00 0.00 6.96; N -4.13 -1.92 5.53; N 0.41 4.54 5.53; N 3.73 -2.62 5.53; N -2.47 3.82 5.55; Ta -4.11 4.29 4.07; Ta -2.06 2.14 6.96; Ta -2.89 -0.72 6.96; Ta -0.82 -2.86 6.96; Ta 2.89 0.72 6.96; Ta 0.82 2.87 6.96; Ta 2.08 -2.14 6.96; Rh -1.33 -0.79 -7.68; Rh -0.02 1.55 -7.68; Rh 1.35 -0.76 -7.68; Rh 6.71 -2.33 -3.30; Rh 6.71 -3.89 1.10; Rh -6.72 3.87 -1.16; Rh 5.38 -4.65 -3.30; Rh 4.04 -3.87 -5.52; Rh 5.38 -1.56 -5.52; Rh -2.70 1.52 -7.69; Rh 0.04 -3.11 -7.69; Rh 2.67 1.58 -7.69; Rh -5.37 3.10 -5.53; N -6.20 0.23 5.55; N -5.37 3.10 5.56; N -1.23 -1.19 8.37; N -0.41 1.66 8.37; N 1.65 -0.47 8.37; Ta -3.72 -3.58 6.95; Ta -4.96 1.42 6.95; Ta -1.23 5.01 6.95; Ta 4.97 -1.44 6.95; Rh 4.04 -0.75 -7.70; Rh 2.71 -3.09 -7.71; Ta -7.03 3.60 4.07; N -3.31 0.93 8.35; N 0.85 -3.34 8.35; N 2.47 2.40 8.35; Ta -4.12 4.30 6.95; N -2.47 3.82 8.35; Rh 6.72 -3.88 -5.52; Rh 5.36 1.54 -7.73; N -4.13 -1.92 8.37; N 0.41 4.54 8.37; N 3.73 -2.62 8.37; Rh 1.36 -5.44 -7.73; Rh 0.00 0.00 -9.82; Ta 0.00 0.00 9.88; Rh 8.06 -4.64 -3.32; Rh 5.38 -3.10 -7.69; Rh -2.67 -0.11 -9.86; Rh 1.25 2.37 -9.86; Rh 1.44 -2.27 -9.86; Rh -1.43 2.28 -9.86; Rh -1.25 -2.38 -9.86; Rh 2.70 0.10 -9.86; Rh 4.01 -5.44 -7.70; Rh 6.72 -0.80 -7.71; Ta -2.06 2.12 9.83; Ta -0.80 -2.85 9.83; Ta 2.88 0.73 9.83; Ta -2.89 -0.73 9.84; Ta 0.82 2.87 9.84; Ta 2.08 -2.14 9.84; N -5.37 3.10 8.34; N -6.20 0.23 8.35; Ta -7.03 3.59 6.95; N -7.44 5.26 5.55; Rh 4.10 -2.22 -9.87; Rh -4.07 2.27 -9.91; Rh 0.08 -4.66 -9.91; Rh 4.00 2.39 -9.91; Ta -4.97 1.42 9.83; Ta -1.23 5.01 9.86; N -1.23 -1.24 11.06; N -0.45 1.69 11.06; N 1.69 -0.45 11.06; Rh 2.67 -4.63 -9.99; Rh 5.41 0.00 -9.99; Ta -4.11 4.29 9.83; N -3.35 0.94 10.96; Ta -5.79 -1.44 9.86; Rh 6.70 -5.42 -7.71; Rh 8.09 -3.12 -7.70; N -2.49 3.77 10.97; N -4.11 -1.89 11.07; N 0.43 4.51 11.07; N 3.70 -2.62 11.07; Rh 5.25 -4.65 -9.87; Rh 6.78 -2.44 -9.87; N -7.44 5.26 8.35; N -5.37 3.10 10.93; Ta -7.03 3.60 9.83; N -6.23 0.28 10.97; N -4.51 5.93 10.96; Rh 9.41 -5.41 -7.73; Rh 8.05 -4.69 -9.99; N -8.25 2.44 10.96; N -7.39 5.26 10.97; Ta -9.09 5.74 9.86"}, "notes_on_the_results": {"doubts": ["In RPBE, at the interface, there's no value. Another form or spin state lies over 0.05 eV below r²SCAN's lowest there, in that method."]}, "run_times": ["relaxations with the learned potential PET-MAD, which propose the guest's sites, 4 runs (108 to 187 atoms): 91 to 373 s each on 16 vCPUs (AMD EPYC, Intel Xeon).", "r²SCAN relaxation, 3 runs (108 to 109 atoms): 135 to 294 s each on 8 vCPUs (AMD EPYC, Intel Xeon).", "r²SCAN single point, with a search for lower electronic states, in the DFT code, 3 runs (108 to 187 atoms): 35 to 323 s each on one H200.", "r²SCAN single point, with a search for lower electronic states, in the DFT code, 2 runs (108 to 109 atoms): 429 to 890 s each on 16 vCPUs (AMD EPYC, Intel Xeon).", "PBEsol stresses of the perfect crystal, for its lattice, in the DFT code (1 atoms): 6 s on 16 vCPUs (AMD EPYC).", "PBEsol single point, with a search for lower electronic states, in the DFT code (109 atoms): 327 s on 16 vCPUs (AMD EPYC).", "PBEsol single point, with a search for lower electronic states, in the DFT code, 2 runs (108 to 188 atoms): 25 to 95 s each on one H100.", "RPBE stresses of the perfect crystal, for its lattice, in the DFT code (1 atoms): 5 s on 16 vCPUs (AMD EPYC).", "RPBE single point, with a search for lower electronic states, in the DFT code (109 atoms): 303 s on 16 vCPUs (AMD EPYC).", "RPBE single point, with a search for lower electronic states, in the DFT code, 3 runs (108 to 187 atoms): 24 to 98 s each on one H200.", "r²SCAN relaxation, 8 runs (187 to 188 atoms): 273 to 1,702 s each on 16 vCPUs (AMD EPYC, Intel Xeon).", "r²SCAN relaxation, 8 runs (186 to 188 atoms): 18 to 33 s each on one H100.", "r²SCAN single point, with a search for lower electronic states, in the DFT code, in which at least one calculation stopped for want of memory (187 atoms): 3,490 s on 16 vCPUs (AMD EPYC).", "r²SCAN single point, with a search for lower electronic states, in the DFT code, 8 runs (187 to 188 atoms): 119 to 320 s each on one H100.", "PBEsol single point, with a search for lower electronic states, in the DFT code, 2 runs (187 atoms): 56 to 89 s each on one H200.", "RPBE single point, with a search for lower electronic states, in the DFT code (188 atoms): 105 s on one H100.", "r²SCAN relaxation (187 atoms): 23 s on one H200.", "PBEsol single point, with a search for lower electronic states, in the DFT code, 2 runs (188 atoms): 1,062 to 1,291 s each on 32 vCPUs (AMD EPYC, Intel Xeon).", "RPBE single point, with a search for lower electronic states, in the DFT code, 2 runs (188 atoms): 1,572 to 2,451 s each on 32 vCPUs (AMD EPYC 9755, Intel Xeon)."]}